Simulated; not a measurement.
{"formula": "Sr6CdHf(BO3)6", "space_group": "R-3", "property": "band gap", "method": {"name": "HSE06, without phonons or spin–orbit coupling, but for the values that name the coupling", "program": "dft"}, "notes": ["The change that spin–orbit coupling makes to the gap is from HSE06 made self-consistent with it.", "Coordinates of k are in the reciprocal axes of the conventional cell."], "values": {"band_gap_eV": 6.01, "gap_type": "indirect", "valence_top_at": "zone-boundary point k = (0, 1, 0.5)", "conduction_bottom_at": "Γ", "least_direct_gap_eV": 6.1, "least_direct_gap_at": "Γ", "band_gap_with_spin_orbit_eV": 6.01, "least_direct_gap_with_spin_orbit_eV": 6.1}, "structure": {"cell": {"a": 12.229, "c": 9.318}, "sites": [["Sr", "18f", 0.0343, 0.467, 0.3125], ["Cd", "3a", 0, 0, 0], ["Hf", "3b", 0, 0, 0.5], ["B", "18f", 0.0599, 0.1947, 0.2364], ["O", "18f", 0.0092, 0.265, 0.1883], ["O", "18f", 0.031, 0.8666, 0.1533], ["O", "18f", 0.0443, 0.1591, 0.3817]], "relaxed_in": "r²SCAN", "starting_structure": "a calculated one from the Materials Cloud three-dimensional crystals database, as copied in the data set Massive Atomic Diversity"}, "ground_state": {"method": "r²SCAN", "program": "dft", "energy_above_hull_meV_per_atom": 0, "band_gap_eV": 4.88, "band_gap_with_spin_orbit_eV": 4.88, "magnetic_order": "none"}, "notes_on_the_results": {"on_the_method": {"known_error": "In our tests on 19 crystals other than halides to which it gave over 6 eV, HSE06 missed the measured gap, mostly an edge of absorption, by 0.65 eV on average, and was usually too narrow."}}, "run_times": {"this_property": ["HSE06 single point with band energies, 2 runs (32 atoms, 3×3×3 k-mesh): 37 s (bands at 1 k-point) and 50 s (bands at 3 k-points) on 16 vCPUs (AMD EPYC).", "HSE06+SOC single point with band energies (32 atoms, 3×3×3 k-mesh, bands at 1 k-point): 6.4 min on 16 vCPUs (AMD EPYC).", "Together these used 2.1 vCPU-hours."]}}